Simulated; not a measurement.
{"formula": "RbPrHP3O10", "space_group": "P-1", "property": "band gap under pressure", "method": {"name": "r²SCAN, from cells of slightly less and more volume with the shape and atoms relaxed, at 0 K", "program": "our DFT code", "known_error": "In our tests of r²SCAN on nine mostly stiff crystals without moments, the gap's dE/d ln V was on average 1.0 eV from the measured one and its dE/dP 7 meV per GPa, though a soft crystal's error per GPa can be many times that; none of those tests used our PAW files with 4f in the core."}, "notes": ["With 4f held in the core, the band edges are those of the other electrons, and the real crystal may have a 4f level between them.", "The remaining notes are on the crystal's structure and ground state.", "Pr is calculated as trivalent, with its 4f electrons held in the core, so their moment and levels are left out. Its PAW file is pslibrary's, regenerated with an added f projector that was set by agreement with VASP.", "Pr's filled 4f level can really lie above the anions' bands, and narrow the gap greatly.", "The gap in r²SCAN is usually too narrow, unless a real 4f level lies inside it."], "caution": "Some of these results are doubtful; see the notes after them.", "values": {"gap_slope_with_pressure_meV_per_GPa": null, "gap_slope_with_log_volume_eV": null, "least_direct_gap_slope_with_log_volume_eV": -3.57, "hydrostatic_bulk_modulus_GPa": 33.8}, "structure": {"cell": {"a": 7.102, "b": 7.826, "c": 8.687, "alpha": 74.23, "beta": 74.45, "gamma": 82.9}, "sites": [["Rb", "2i", 0.2042, 0.2102, 0.0268], ["Pr", "2i", 0.2281, 0.133, 0.5097], ["H", "2i", 0.3115, 0.6979, 0.0765], ["P", "2i", 0.1478, 0.5436, 0.6388], ["P", "2i", 0.3213, 0.8051, 0.3443], ["P", "2i", 0.3312, 0.7329, 0.8135], ["O", "2i", 0.0374, 0.3441, 0.3339], ["O", "2i", 0.1319, 0.9234, 0.3716], ["O", "2i", 0.1369, 0.3465, 0.676], ["O", "2i", 0.2021, 0.8947, 0.7621], ["O", "2i", 0.27, 0.6037, 0.4515], ["O", "2i", 0.2869, 0.573, 0.7449], ["O", "2i", 0.2596, 0.6453, 1.0022], ["O", "2i", 0.4039, 0.794, 0.1699], ["O", "2i", 0.4576, 0.8662, 0.4257], ["O", "2i", 0.4523, 0.2461, 0.2403]], "relaxed_in": "r²SCAN", "starting_structure": "a calculated one from the Materials Project"}, "ground_state": {"method": "r²SCAN", "program": "our DFT code", "energy_above_hull_meV_per_atom": 0, "band_gap_eV": 6.24, "magnetic_order_without_4f_moments": "none"}, "notes_on_the_results": {"notes": ["With 2% less and more volume (steps of 0.02 in ln V), and the shape and atoms relaxed, the pressure changes by +0.70 and −0.65 GPa, which is a bulk modulus of 33.8 GPa. Each 1% of volume changes a by 0.14%, b by 0.55% and c by 0.18%, and the angles too.", "The r²SCAN gap changes by +58 meV when squeezed and by −67 meV when stretched. Those make no single slope. The squeezed side alone gives a dE/d ln V of −2.88 eV and the stretched side −3.33, and neither counts as a result.", "The least direct gap changes by +68 meV when squeezed and by −75 meV when stretched, so its dE/d ln V is −3.57 eV and its dE/dP is 105.5 meV per GPa.", "The remaining notes are on the crystal's structure and ground state.", "Learned potentials relaxed some other structures of this formula and put them higher, and DFT didn't calculate them, so one may still be lower."]}, "run_times": {"this_property": ["Our DFT code, r²SCAN relaxation in a fixed cell, 11 runs (32 atoms, 100 k-points): from 39 s (4 steps) to 85 s (9 steps) on 16 vCPUs (AMD EPYC), summing to 11 min.", "Our DFT code, r²SCAN single point with band energies, 3 runs (32 atoms, 24 k-points): from 16 s (bands at 52 k-points) to 20 s (bands at 79 k-points) on 16 vCPUs, summing to 52 s.", "Together these used 3.3 vCPU-hours."]}}